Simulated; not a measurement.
{"material": "amorphous Y₃₉Hf₃₁Zr₃₀ oxide", "nominal_atomic_percent": {"Hf": 11.05, "O": 64.35, "Y": 13.9, "Zr": 10.7}, "how_its_cells_were_made": "The learned potential PET-MAD-S 1.6 cooled 6 melts of about 100 atoms (starting temperature 4300 to 4500 K) at 96 to 290 K/ps, with its pressure corrected to DFT's, to 45% of their starting temperature, and then to 300 K in a few ps. VASP, in r²SCAN+rVV10 without spin, then relaxed each glass's atoms and volume at 0 K. Springs kept the hot anions from pairing. So fast a quench leaves more disorder than a real glass has, and the composition may really crystallise or unmix.", "cells": 6, "density": {"method": "The volume that VASP's r²SCAN+rVV10 gave after the learned potential's quench.", "known_error": "It was 4% from the measured density (root mean square) in 45 oxide glasses and dense films.", "g_per_cm3": 6.69}, "thermal_conductivity": {"method": "Calculated by the harmonic theory of Allen and Feldman, in r²SCAN+rVV10 without spin, by our plane-wave PAW DFT code. That relaxed each cell's atoms again at its volume, to 0.003 eV/Å, and found its force constants by perturbation theory, at 500 eV and Γ. They were interpolated to 4×4×4 wavevectors, with the long-ranged forces of the Born charges. A mode's diffusivity sums its couplings to the others by the heat flux, and we gave that sum's delta function a Gaussian's standard deviation of 1 to 1.1 meV, which is four spacings of the lower half of the modes. The modes have Bose–Einstein statistics, and the structure is frozen at every temperature. Anharmonicity, the long free paths of sound waves, any electrons' heat and a film's interfaces are left out.", "known_error": "It usually reads low, and it failed its check on films. For about 55 bulk oxide glasses at room temperature, it gave a median 0.8 of the measured value, and 0.65 to 1.1 for eight in ten. About a quarter of those were measured as diffusivities, which we multiplied by our own heat capacities. For 19 oxide and nitride films the median was 0.8 too, but that range was 0.5 to 1.6, and it predicted the changes between one laboratory's films no better than assuming none. In–Zn and In–Ga–Zn oxides read 0.45 to 0.75, and no oxide of Hf or Zr could be checked. Other temperatures are nearly unchecked, and the cold values can be much lower still, as Si₃N₄'s was at 100 K.", "numerical_tests": "In tests on three to fourteen oxide cells each, other k-points, a higher cutoff or HSE06 moved the value at 300 K by under 2%. Twice the atoms moved Al₂O₃'s by 2%, and SiO₂'s by −1 ± 8%. VASP's force constants, with our own sum, agreed within 3% in two cells.", "cautions": ["Some of these results are doubtful; see the notes after them."], "at_300_k_w_per_m_k": 0.926, "its_standard_error_over_the_cells": 0.02, "by_cell_at_300_k_w_per_m_k": {"1": 0.883, "2": 0.889, "3": 0.907, "4": 0.97, "5": 0.952, "6": 0.952}, "thermal_diffusivity_at_300_k_mm2_per_s": 0.372, "by_temperature_w_per_m_k": {"100 K": 0.467, "150 K": 0.648, "200 K": 0.776, "250 K": 0.865, "300 K": 0.926, "400 K": 1.0, "500 K": 1.04, "600 K": 1.06}, "notes_on_the_results": {"cautions": ["In cells 3 and 4, the Bragg reflections are near or over our limit for a glass, so there may be some crystalline order.", "In cell 6, some interpolated modes away from Γ are imaginary, and are left out."]}}, "minimum_thermal_conductivity": {"method": "Cahill and Pohl's formula, for comparison, with the speeds of sound from Voigt's averages of VASP's r²SCAN+rVV10 elastic constants. For those a learned potential proposed how the ions follow a strain.", "known_error": "For about 75 oxides and nitrides, the value at 300 K was a median 1.0 times the measured one, and 0.7 to 1.6 for eight in ten. Such cells' Young's moduli average about a fifth under the measured ones, so the speeds are probably a tenth low.", "longitudinal_and_transverse_speeds_km_per_s": [5.32, 2.73], "at_300_k_w_per_m_k": 0.96, "at_high_temperature_w_per_m_k": 1.1}, "thermodynamics": {"method": "Our harmonic sums over the same r²SCAN+rVV10 modes of our DFT code, at constant volume.", "known_error": "They weren't checked against measurements. They leave out anharmonicity, expansion, the glass transition and the configurational entropy.", "heat_capacity_j_per_g_k": {"100 K": 0.155, "150 K": 0.236, "200 K": 0.297, "250 K": 0.341, "300 K": 0.372, "400 K": 0.411, "500 K": 0.433, "600 K": 0.446}, "vibrational_entropy_at_300_k_j_per_k_and_mole_of_atoms": 20.5, "zero_point_energy_mev_per_atom": 64.2}, "vibrations": {"method": "Our sums over the same harmonic r²SCAN+rVV10 modes and Allen–Feldman diffusivities of our DFT code, with the cells pooled. A participation ratio is 1 where all atoms share a mode's energy equally.", "known_error": "They weren't checked against measurements. In four cells of various glasses, VASP's wavenumbers agreed within about 5 cm⁻¹ (root mean square). So small a cell describes the lowest band poorly, and overstates a localised mode's participation ratio.", "columns": ["per cent of the modes", "their mean diffusivity in mm²/s", "per cent of the conductivity at 300 K", "their mean participation ratio at Γ", "per cent of the infrared intensity at Γ, by the Born charges of every cell"], "by_wavenumber_per_cm": {"0 to 50": [1.6, 0.956, 5.2, 0.16, 0.2], "50 to 100": [7.1, 0.553, 13.5, 0.25, 1.2], "100 to 150": [10.3, 0.454, 15.6, 0.28, 2.2], "150 to 200": [9.5, 0.416, 12.9, 0.36, 4.5], "200 to 250": [9.1, 0.36, 10.3, 0.39, 9.0], "250 to 300": [8.6, 0.316, 8.1, 0.42, 13.6], "300 to 350": [8.1, 0.311, 7.1, 0.39, 16.1], "350 to 400": [7.7, 0.31, 6.3, 0.36, 15.4], "400 to 450": [7.6, 0.313, 5.9, 0.35, 11.8], "450 to 500": [7.2, 0.295, 4.9, 0.32, 8.8], "500 to 550": [6.4, 0.273, 3.6, 0.3, 5.9], "550 to 600": [5.2, 0.271, 2.7, 0.29, 5.1], "600 to 650": [3.7, 0.264, 1.7, 0.29, 1.9], "650 to 700": [3.0, 0.247, 1.2, 0.24, 1.9], "700 to 750": [2.8, 0.19, 0.7, 0.16, 1.1], "750 to 800": [1.7, 0.105, 0.2, 0.09, 1.0], "800 to 850": [0.4, 0.071, 0.0, 0.04, 0.3], "850 to 900": [0.1, 0.062, 0.0, 0.02, 0.2]}}, "dielectric_response": {"method": "Perturbation theory in r²SCAN+rVV10 by our DFT code, on a shifted 2×2×2 mesh, with the ions' part from the harmonic modes at Γ. One soft mode can dominate that part in a cell, so these are medians over every cell.", "known_error": "These weren't themselves checked against measurements. In 356 oxide cells both constants were a median 2% above those of a method in VASP, whose static constant erred by about 25% against measured oxides. That one was 1.6 to 1.8 times too high for five of nine films with much La or Zr, and only 0.4 to 0.6 of the four highest measured constants, those of Nb₂O₅, SrTa₂O₆, LaLuO₃ and a bismuth borate.", "electronic_dielectric_constant": 4.33, "static_dielectric_constant": 24.1, "mean_born_charges_e": {"Hf": 4.82, "O": -2.51, "Y": 3.87, "Zr": 5.06}}, "notes_on_the_results": {"remarks": ["2 of the 6 melts showed Bragg peaks at first, and ended amorphous only when cooled again, faster."]}, "run_times": ["r²SCAN+rVV10 relaxation, perturbation theory with a field and Allen–Feldman sums in our DFT code, 6 runs (98 to 101 atoms): 655 to 787 s each on 16 vCPUs (AMD EPYC)."]}